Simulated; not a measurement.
{"formula": "BiSbTe3", "space_group": "P2/m", "property": "a dopant's or impurity's charge states, levels and formation energy", "of": {"defect": "Ca on Sb's site"}, "series": ["Guests on Sb's site in BiSbTe3 (P2/m)", "Ca on Sb's site in different crystals"], "results": {"r²SCAN+rVV10": {"method": {"name": "r²SCAN+rVV10 supercell at one k-point, searched from several starting structures in PBEsol, corrected for its size, and set against HSE06's band edges, with the energies of the states that are stable or nearly so from a larger supercell of 100 atoms at four k-points", "program": "VASP 6.6.1 for the supercells and the alignment of the band edges, and our DFT code for the host's permittivities, gap in HSE06 and competing phases, with our own scripts for the search, the relaxations and the size correction", "known_error": "As it's run here, 23 levels of single acceptors were 0.20 eV from measured ones on average, or 48% of their mean depth, and mostly too deep. It gave no value for 1 more, which may be the harder ones. For impurities of all sorts it missed our pass mark in Ge, since it lacked over a fifth of the levels and it often mistook the change from one guest to another: 29 levels were 24% of the gap off on average, and mostly too high. The tests of the method as it's run here weren't blind: the calculation, and our rules for which values count, were refined after results on those cases had been seen, though nothing was fitted to them. With earlier builds and no larger supercell, a blind test missed our pass mark on 15 acceptors, whose depths were 0.20 eV from measured ones on average (75% of the mean depth), and mostly too large. Formation energies were checked only for 8 interstitial 3d metals in Si, and were 0.43 eV (16%) from measured ones on average, and mostly too low.", "formation_energies": "They are VASP's, all lowered by 0.02 eV, which is our DFT code's difference from it on single points at a charge of −1, each with its own elements. That is because VASP's PAW files here are lighter."}, "values": {"host_band_gap_in_HSE06_eV": 0.6, "stable_charges": [0, -1], "transition_levels": [{"charges": "0/-1", "rests_on": "a hydrogen-like model with r²SCAN's band mass", "above_valence_band_eV": 0.0, "below_conduction_band_eV": 0.6, "kind": "shallow acceptor"}], "formation_energy_with_fermi_level_at_valence_band_top_eV": {"0": 0.54, "-1": 0.54}, "formation_energy_with_fermi_level_in_mid_gap_eV": 0.24, "growth_for_these_energies": {"favours_the_defect": "most", "chemical_potentials_from_elements_at_0_K_eV": {"Ca": -3.83, "Sb": -0.33}, "in_equilibrium_with": ["elemental Te", "solid Sb₂Te₃ from the Materials Project", "solid CaTe from the Materials Project"]}}, "bader_charges": {"method": "Bader's partition of r²SCAN+rVV10's density in our DFT code, on VASP's structures and spins, in units of e. They are usually much smaller than formal charges.", "by_the_cell's_charge": {"−1": {"guest": 1.44, "atom_that_it_replaces": 0.6, "nearest_neighbours": [{"element": "Te", "count": 6, "mean_charge": -0.68, "in_the_perfect_crystal": -0.48}]}}}, "second_code": {"method": "Our DFT code repeated the stable states in r²SCAN+rVV10 as single points on VASP's structures and spins, with its own PAW files and its own energies of the elements. It then searched each for a lower electronic state, with the spin free and the atoms held. The structures, the band edges, any change in a larger supercell and any hydrogen-like estimate are taken from the first calculation, so those aren't checked.", "formation_energy_from_the_elements_in_mid_gap": {"VASP_eV": -3.25, "dft_eV": -3.26, "difference_as_percent": -0.5}, "search_by_charge": {"−1": "It found no state more than 0.05 eV lower."}}}, "HSE06": {"method": {"name": "HSE06 supercell at one k-point, with the atoms relaxed from where r²SCAN+rVV10 left them after a search in PBEsol, and corrected for its size, with r²SCAN+rVV10's changes of energy in a larger supercell of 100 atoms at four k-points", "program": "Our DFT code, after the semilocal runs in VASP 6.6.1, with our own scripts for the search, the relaxations and the size correction", "known_error": "As it's run here, 22 levels of single acceptors were 0.12 eV from measured ones on average, or 29% of their mean depth. It gave no value for 2 more, which may be the harder ones. For impurities of all sorts it missed our pass mark in Ge, since it lacked over a fifth of the levels and it often mistook the change from one guest to another: 30 levels were 24% of the gap off on average, and mostly too high. The tests of the method as it's run here weren't blind: the calculation, and our rules for which values count, were refined after results on those cases had been seen, though nothing was fitted to them."}, "values": {"host_band_gap_eV": 0.63, "stable_charges": [0, -1], "transition_levels": [{"charges": "0/-1", "rests_on": "a hydrogen-like model with r²SCAN's band mass", "above_valence_band_eV": 0.0, "below_conduction_band_eV": 0.63, "kind": "shallow acceptor"}]}}, "DD-RSH-CAM": {"method": {"name": "DD-RSH-CAM supercell at one k-point, with the atoms relaxed from where r²SCAN+rVV10 left them after a search in PBEsol, and corrected for its size, with r²SCAN+rVV10's changes of energy in a larger supercell of 100 atoms at four k-points", "program": "Our DFT code, after the semilocal runs in VASP 6.6.1, with our own scripts for the search, the relaxations and the size correction", "known_error": "As it's run here, 20 levels of single acceptors were 0.53 eV from measured ones on average, or 122% of their mean depth, and mostly too deep. We count that as a miss. It gave no value for 4 more, which may be the harder ones. For impurities of all sorts it missed our pass mark in Ge, since it lacked over a fifth of the levels and it often mistook the change from one guest to another: 30 levels were 23% of the gap off on average, and mostly too high. The tests of the method as it's run here weren't blind: the calculation, and our rules for which values count, were refined after results on those cases had been seen, though nothing was fitted to them."}, "values": {"host_band_gap_eV": 0.47, "stable_charges": [0, -1], "transition_levels": [{"charges": "0/-1", "rests_on": "a hydrogen-like model with r²SCAN's band mass", "above_valence_band_eV": 0.0, "below_conduction_band_eV": 0.47, "kind": "shallow acceptor"}]}}}, "agreement": "The functionals r²SCAN+rVV10, HSE06 and DD-RSH-CAM agree that this defect can turn negative (an acceptor level), and that it is stable at a charge of 0 and −1. A level counts here however deep it is, and needn't dope the crystal. The one level that can be compared is (0/−1): r²SCAN+rVV10, HSE06 and DD-RSH-CAM make it shallow by the same hydrogen-like model, and differ by under 1% of the gap. These results aren't independent: the hybrids start from r²SCAN+rVV10's structures and spins, or from each other's, and try no other charge, and r²SCAN+rVV10 takes HSE06's band edges.", "formation_energy_from_the_elements_in_mid_gap": {"about": "The guest comes from its element at 0 K, and any atom that it replaces returns to its own, so no compound limits their chemical potentials. The Fermi level is in the middle of HSE06's gap, and each method has its own lowest charge there. The elements have r²SCAN's structures and magnetic orders in each method, but for weak moments and moves worth under 0.05 eV, and any change that r²SCAN found in a larger supercell is added in each. Unless it's noted otherwise, the r²SCAN and rev-vdW-DF2 values are VASP's, shifted by our DFT code's difference from it on single points in r²SCAN. The HSE06 value comes from the same code and supercells as its levels, with no dispersion forces. The rev-vdW-DF2 value comes from single points in VASP on r²SCAN's structures and spins, at each charge within 0.5 eV of the lowest in r²SCAN. HSE06's and rev-vdW-DF2's formation energies haven't been checked against measurements.", "r²SCAN+rVV10": {"program": "VASP, shifted towards our DFT code", "charge": -1, "energy_eV": -3.26}, "HSE06": {"program": "our DFT code", "charge": -1, "energy_eV": -3.19, "by_charge_with_fermi_level_at_valence_band_top_eV": {"−1": -2.87}}, "rev-vdW-DF2": {"program": "VASP, shifted towards our DFT code", "charge": -1, "energy_eV": -2.83}, "agreement": {"on_the_sign": "they agree", "spread_eV": 0.43, "spread_as_percent_of_the_mean_size": 14}}, "explaining_quantities": {"about": "These are for the first supercell, and the charges that came out stable, except those whose energy is only an estimate. Each functional relaxes from the last one's structure, and stops once it's predicted to gain under 8 meV more (16 in r²SCAN, after its first step), so distances may be a few hundredths of an Å off its own minimum, or still the last one's. One k-point can split bonds that should be equal, by as much as 6% for a soft centre in a narrow gap, and so a splitting of that size doesn't show a real distortion. A guest's move off its site may be false too. Orbitals are Kohn–Sham ones at the supercell's one k-point, which misses the band edges, and count from that functional's own valence-band top with no correction for the cell's charge, so they aren't transition levels. The nearest atoms needn't all be bonded.", "host_band_edges_on_r²SCAN+rVV10's_structure_with_the_mean_potentials_aligned": {"r²SCAN+rVV10": {"valence_band_top_eV": 0.0, "conduction_band_bottom_eV": 0.44}, "HSE06": {"valence_band_top_eV": -0.16, "conduction_band_bottom_eV": 0.44}}, "host_static_permittivity_in_r²SCAN_principal_values": [27.1, 157.0, 159.9], "r²SCAN+rVV10": {"moments_and_shares": "within VASP's atomic spheres", "nearest_atoms_of_the_replaced_atom_Å": {"Te": [2.98, 3.01, 3.02, 3.19, 3.2, 3.22]}, "by_charge": {"-1": {"no_atom_moved_in_this_functional": true, "nearest_atoms_Å": {"Te": [3.13, 3.13, 3.16, 3.18, 3.19, 3.22]}, "guest_off_its_site_Å": 0.06, "largest_move_of_a_host_atom_Å": 0.12, "the_cell's_moment_μB": 0, "highest_filled_orbital": {"eV": -0.22, "percent_on_the_guest": 0}, "lowest_empty_orbital": {"eV": 0.72, "percent_on_the_guest": 0}}}}, "HSE06": {"moments_and_shares": "Hirshfeld's and Voronoi's, in our DFT code", "nearest_atoms_of_the_replaced_atom_Å": {"Te": [2.96, 2.99, 3.0, 3.18, 3.2, 3.21]}, "by_charge": {"-1": {"nearest_atoms_Å": {"Te": [3.16, 3.16, 3.17, 3.17, 3.18, 3.21]}, "guest_off_its_site_Å": 0.06, "largest_move_of_a_host_atom_Å": 0.17, "the_cell's_moment_μB": 0, "highest_filled_orbital": {"eV": -0.21, "percent_on_the_guest": 1}, "lowest_empty_orbital": {"eV": 0.99, "percent_on_the_guest": 0}}}}, "DD-RSH-CAM": {"moments_and_shares": "Hirshfeld's and Voronoi's, in our DFT code", "nearest_atoms_of_the_replaced_atom_Å": {"Te": [2.97, 3.0, 3.01, 3.19, 3.2, 3.22]}, "by_charge": {"-1": {"nearest_atoms_Å": {"Te": [3.15, 3.16, 3.17, 3.17, 3.18, 3.21]}, "guest_off_its_site_Å": 0.07, "largest_move_of_a_host_atom_Å": 0.15, "the_cell's_moment_μB": 0, "highest_filled_orbital": {"eV": -0.23, "percent_on_the_guest": 1}, "lowest_empty_orbital": {"eV": 0.8, "percent_on_the_guest": 0}}}}}, "structure": {"host": {"relaxed_in": "r²SCAN+rVV10", "relaxed_by": "our DFT code", "cell": {"a": 7.526, "b": 4.339, "c": 10.692, "beta": 103.61}, "sites": [["Bi", "2m", 0.3967, 0, 0.1951], ["Sb", "2n", 0.1013, 0.5, 0.8084], ["Te", "1a", 0, 0, 0], ["Te", "1e", 0.5, 0.5, 0], ["Te", "2m", 0.2064, 0, 0.646], ["Te", "2n", 0.2771, 0.5, 0.3604]], "starting_structure": "an ordered model of a disordered alloy, made by putting other elements into a structure from the Materials Project or the Crystallography Open Database and relaxing it with the learned potential PET-OMat"}, "defect_in_r²SCAN+rVV10": {"supercell_vectors_Å": [[-7.526, 8.678, 0.004], [5.016, 4.339, 10.388], [2.51, 8.678, -10.393]], "the_16_nearest_atoms_from_the_guest_by_charge_Å": {"-1": [["Te", 1.2, -2.26, -1.8], ["Te", 1.22, 2.29, -1.76], ["Te", -2.56, -0.01, -1.84], ["Te", -1.24, 2.18, 1.95], ["Te", -1.27, -2.18, 1.96], ["Te", 2.57, 0.02, 1.95], ["Bi", -3.74, 2.13, -0.12], ["Sb", 0.03, -4.32, -0.1], ["Bi", -3.75, -2.15, -0.12], ["Sb", 0.03, 4.32, -0.07], ["Bi", 3.75, 2.18, -0.12], ["Bi", 3.74, -2.21, -0.13], ["Sb", -2.47, 0.01, 3.92], ["Bi", 1.27, -2.16, 3.96], ["Bi", 1.26, 2.19, 3.98], ["Te", -2.43, 4.33, -1.82]]}}}, "notes": {"on all the methods": ["Charges from +1 to −1 were calculated, in a supercell of 50 atoms whose images lie 11.5 Å apart. There, at one mean-value k-point, away from Γ, VASP relaxed 25 defect structures with PBEsol, and then, with r²SCAN+rVV10, the best at each charge that the defect held. A relaxation stops, often at its first step in the second functional, once it is predicted to gain under 4 meV more in the first or 8 meV in the second (16 after its first step), and that gain is counted. One that runs out of steps may have up to 50 meV left. The size correction (after Kumagai and Oba) uses a static permittivity of 27 to 160 by axis. Across a direct gap of only 0.47 eV that permittivity may be too large, and so the correction too small. It may also be unconverged. Of the structures in PBEsol, 4 began from random distortions, at a charge of −1. Where PBEsol left other forms near the best there, the lowest few were relaxed in r²SCAN+rVV10 too. That stage found no clearly lower state that is counted.", "Only the nearest neighbours are listed, so longer bonds may be left out.", "Every value leaves out spin–orbit coupling, which in r²SCAN+rVV10 narrows the host's gap by 0.35 eV (78%).", "The host was relaxed with its symmetry kept. On a coarser k-mesh that both codes took, VASP's gap with the supercell's PAW files differs from our DFT code's in HSE06 by −0.069 eV (−11.4%), and in DD-RSH-CAM by −0.055 eV (−11.9%). The conduction-band bottom is set by our DFT code's gap, so depths below it from VASP's cells would change by as much against VASP's own.", "DD-RSH-CAM's share of exact exchange comes from the electronic permittivity in r²SCAN, and wasn't made self-consistent. Fitted to the screening in the random-phase approximation on r²SCAN's bands, its inverse range is 1.17 Å⁻¹.", "Spin–orbit coupling closes the host's gap in r²SCAN, or nearly does, and may invert its bands, so that gap's change may understate how far the edges move.", "The search can still miss a lower structure. In 91 settled defects of a random sample, twelve further random starting structures at each charge that they held lowered the least energy at some Fermi level by over 0.1 eV in 11, in r²SCAN's first supercell. The median of those falls was 0.4 eV (17% of the gap), and the largest 1.9 eV. Counting unstable charges too, 27 of 424 states fell by over 0.1 eV. This record's values include no such further random structures.", "To scale any error here, 0.1 eV is 17% of this crystal's gap in HSE06. The tests and other runs of ours that the methods' notes cite mostly used earlier builds of the programs."], "on r²SCAN+rVV10": ["Aligned by the mean electrostatic potential, HSE06's valence-band top lies 0.16 eV below r²SCAN+rVV10's, and its conduction-band bottom 0.01 eV above r²SCAN+rVV10's, whose gap is 0.44 eV with the supercell's settings. Unless it is said below, a deep level stays put while those edges move, so its depth changes by that edge's shift.", "With r²SCAN+rVV10, VASP also relaxed the states that are stable or nearly so in a larger supercell, of 100 atoms whose images lie 15.1 Å apart, and corrected them likewise. That changed their energies by +0.07 eV at −1. In that cell they and the perfect crystal were last relaxed with four k-points in place of one, which by itself changed their energies by up to 0.02 eV. The results include those changes, while the structures are the first cell's. Any other charge takes the change of the nearest one that was repeated. Counting from the valence-band top, the first cell alone gave (0/−1) shallow, under 0.01 eV from the valence-band top by a hydrogen-like model.", "The level (0/−1) is shallow: no deeper state of its hole was found by a search that began in PBEsol, and a hydrogen-like model with a calculated band mass of 0.17 free-electron masses binds it by under 0.01 eV.", "At a charge of −1, it has 6 Te at 3.13 to 3.22 Å, where Sb had 6 Te at 2.99 to 3.21 Å.", "These energies put the crystal 2 meV per atom above its competing phases of other formulas, which is within the functional's error, so it is taken as level with them, which narrows the chemical potentials' range or fixes them.", "With the Fermi level at the valence-band top, the formation energy is 1.57 eV at a charge of +1. By these runs that charge is never stable, and in a larger cell the defect may not keep it.", "With the Fermi level less than 0.06 eV below the conduction-band bottom its energy is below zero, so it would form until it had pushed the Fermi level back.", "The chemical potentials rest on energies at 0 K in r²SCAN+rVV10, by our DFT code, of the elements, the host and any competing phases, each relaxed within its symmetry and searched for lower magnetic states in small cells. Those phases were picked from lists of known and predicted crystals by earlier calculations and learned potentials' estimates, so one may have been missed. Unmeasured cells that seem to be only the host with a little of the guest weren't counted."], "on HSE06": ["Our DFT code then relaxed the perfect cell and three of the defect's structures in HSE06, on the same lattice but without dispersion forces. The perfect cell's atoms moved by up to 0.05 Å, which gained 0.05 eV, and the defect's structures were given the same moves beforehand. The valence-band top and the gap of 0.63 eV are HSE06's by our DFT code for the crystal's own cell, whose atoms were relaxed likewise, but on a k-mesh and with its symmetry kept. That widened the gap by 0.03 eV.", "At each structure's end our DFT code searched for a lower electronic state, with the net spin free. The atoms were held in that search, so it can miss a state that is lower only once they have moved. For the states that count it found none more than 0.03 eV lower.", "With r²SCAN+rVV10, VASP also relaxed the states that are stable or nearly so in a larger supercell, of 100 atoms whose images lie 15.1 Å apart, and corrected them likewise. That changed their energies by +0.07 eV at −1. In that cell they and the perfect crystal were last relaxed with four k-points in place of one, which by itself changed their energies by up to 0.02 eV. HSE06 wasn't run in that cell, and its energies at those charges are given the same changes. Any other charge takes the change of the nearest one that was repeated.", "As the Fermi level rises through the gap, the defect's charge goes from 0 to −1. (0/−1) is shallow: no deeper state of its hole was found, and a hydrogen-like model with a calculated band mass of 0.17 free-electron masses binds it by under 0.01 eV. No positive state was found to be stable in the gap (though the crossing (+1/−1) lies only 0.40 eV inside the valence band).", "Counting from the valence-band top, the study from r²SCAN+rVV10's energies, in HSE06's gap of 0.60 eV on r²SCAN's structure, has (0/−1) shallow, under 0.01 eV from the valence-band top by a hydrogen-like model.", "At a charge of −1, it has 6 Te at 3.16 to 3.21 Å, where Sb had 6 Te at 2.96 to 3.20 Å.", "In HSE06 some of the charge is in a band at a charge of 0, so that state is left out.", "The defect's own relaxation in HSE06 gained 0.04 eV at +1 and 0.01 eV at −1.", "These further numbers aren't settled. A state at a charge of 0 isn't counted, since some of the charge is in a band. If it is counted, then by HSE06's own states, at +1, 0 and −1, (0/−1) lies 0.11 eV inside the valence band. The energy of so spread a hole depends on the cell. At its one k-point, the perfect crystal's highest filled level lies 0.21 eV below the valence-band top, and the hole gains up to 0.08 eV by exchange with itself.", "A shallow level's depth isn't the hybrid's own, since the model takes the mass and permittivity that the study in r²SCAN used."], "on DD-RSH-CAM": ["Our DFT code then relaxed the perfect cell and three of the defect's structures in DD-RSH-CAM, on the same lattice but without dispersion forces. The perfect cell's atoms moved by up to 0.02 Å, which gained 0.00 eV, and the defect's structures were given the same moves beforehand. The valence-band top and the gap of 0.47 eV are DD-RSH-CAM's by our DFT code for the crystal's own cell, whose atoms were relaxed likewise, but on a k-mesh and with its symmetry kept. That widened the gap by 0.01 eV. DD-RSH-CAM's share of exact exchange falls from 100% at short range to 3% at long range, which is the inverse of the crystal's electronic permittivity, and is half way between at 0.4 Å.", "At each structure's end our DFT code searched for a lower electronic state, with the net spin free. The atoms were held in that search, so it can miss a state that is lower only once they have moved. For the states that count it found none more than 0.03 eV lower.", "With r²SCAN+rVV10, VASP also relaxed the states that are stable or nearly so in a larger supercell, of 100 atoms whose images lie 15.1 Å apart, and corrected them likewise. That changed their energies by +0.07 eV at −1. In that cell they and the perfect crystal were last relaxed with four k-points in place of one, which by itself changed their energies by up to 0.02 eV. DD-RSH-CAM wasn't run in that cell, and its energies at those charges are given the same changes. Any other charge takes the change of the nearest one that was repeated.", "As the Fermi level rises through the gap, the defect's charge goes from 0 to −1. (0/−1) is shallow: no deeper state of its hole was found, and a hydrogen-like model with a calculated band mass of 0.17 free-electron masses binds it by under 0.01 eV. No positive state was found to be stable in the gap.", "Counting from the valence-band top, the study from r²SCAN+rVV10's energies, in HSE06's gap of 0.6 eV, has (0/−1) shallow, under 0.01 eV from the valence-band top by a hydrogen-like model.", "At a charge of −1, it has 6 Te at 3.15 to 3.21 Å, where Sb had 6 Te at 2.98 to 3.21 Å.", "In DD-RSH-CAM some of the charge is in a band at a charge of 0, so that state is left out.", "The defect's own relaxation in DD-RSH-CAM gained 0.02 eV at +1 and 0.01 eV at −1.", "These further numbers aren't settled. A state at a charge of 0 isn't counted, since some of the charge is in a band. If it is counted, then by DD-RSH-CAM's own states, at +1, 0 and −1, (0/−1) lies 0.15 eV inside the valence band. The energy of so spread a hole depends on the cell. At its one k-point, the perfect crystal's highest filled level lies 0.23 eV below the valence-band top, and the hole gains up to 0.06 eV by exchange with itself.", "A shallow level's depth isn't the hybrid's own, since the model takes the mass and permittivity that the study in r²SCAN used."]}, "run_times": ["HSE06 single point, with a search for lower states, in our DFT code (50 atoms): 13 s on one H100.", "HSE06 relaxation, with a search for lower states, in our DFT code, 4 runs (50 atoms): 161 to 517 s each on 8 vCPUs (AMD EPYC, Intel Xeon).", "HSE06 band edges of the host in our DFT code (10 atoms): 12 s on 16 vCPUs (AMD EPYC).", "HSE06 relaxation of the host's own cell in our DFT code (10 atoms): 47 s on 8 vCPUs (AMD EPYC).", "HSE06 band edges of the host in our DFT code (10 atoms): 24 s on 8 vCPUs (AMD EPYC).", "DD-RSH-CAM single point, with a search for lower states, in our DFT code (50 atoms): 219 s on 8 vCPUs (AMD EPYC).", "DD-RSH-CAM relaxation, with a search for lower states, in our DFT code, 4 runs (50 atoms): 155 to 437 s each on 8 vCPUs (AMD EPYC).", "DD-RSH-CAM band edges of the host in our DFT code (10 atoms): 14 s on 16 vCPUs (AMD EPYC).", "DD-RSH-CAM relaxation of the host's own cell in our DFT code (10 atoms): 58 s on 8 vCPUs (AMD EPYC).", "DD-RSH-CAM band edges of the host in our DFT code (10 atoms): 74 s on 8 vCPUs (Intel Xeon).", "HSE06 single point of a reference in our DFT code, 2 runs (1 to 2 atoms): 12 to 18 s each on 8 vCPUs (AMD EPYC).", "r²SCAN+rVV10 single point, with a search for lower states, in our DFT code, 2 runs (50 atoms): 40 to 138 s each on 8 vCPUs (AMD EPYC, Intel Xeon).", "r²SCAN+rVV10 single point of a reference in our DFT code, 2 runs (1 to 2 atoms): 4 to 6 s each on 8 vCPUs (Intel Xeon)."]}